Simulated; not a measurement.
{"formula": "Cr", "space_group": "Im-3m", "property": "sound speeds, the Debye temperature, and rough estimates of the thermal conductivity", "method": {"name": "Christoffel's equation for sound, starting from the crystal as relaxed in vdW-DF2", "program": "VASP 6.6.1", "run_in": "vdW-DF2", "by_quantity": ["Debye temperature, longitudinal speed of sound, transverse speed of sound: vdW-DF2, from the elastic constants"], "in_general": "The elastic constants, from strained cells in the ground state's own method, give the speeds and the Debye temperature. Cahill's model gives the conductivity of a glass, and Slack's formula a rough one for the crystal, with no scattering calculated and the anharmonicity guessed from Poisson's ratio. In our test on 51 measured crystals, with r²SCAN's elastic constants, Slack's was typically off by a factor of 2.6, either way. The ground state's own program gives the stresses. Our own scripts fit the elastic constants to them, and apply the published formulas."}, "structure": {"cell": {"a": 2.918}, "sites": [["Cr", "2a", 0, 0, 0]], "relaxed_in": "vdW-DF2", "starting_structure": "a measured one from the Crystallography Open Database"}, "values": {"longitudinal_sound_speed_of_a_polycrystal_in_km/s": 6.71, "shear_sound_speed_of_a_polycrystal_in_km/s": 3.99, "Debye_mean_of_the_sound_speeds_in_km/s": 4.38, "highest_sound_speed_in_any_direction_in_km/s": 7.42, "lowest_sound_speed_in_any_direction_in_km/s": 3.5, "acoustic_impedance_of_a_polycrystal_in_MRayl": 46.6, "Debye_temperature_from_the_elastic_constants_in_K": 562, "least_lattice_thermal_conductivity_at_300_K_by_Cahill's_model_in_W/(m_K)": 1.25, "lattice_thermal_conductivity_at_300_K_by_Slack's_formula_in_W/(m_K)": null}, "notes_on_the_results": {"notes": ["Sound, from the elastic constants by VASP's vdW-DF2: in a polycrystal 6.71 km/s lengthwise and 3.99 in shear, from a bulk modulus of 165 GPa, a shear modulus of 111 GPa and a density of 6.95 g/cm³. Its acoustic impedance is 46.6 MRayl.", "The three waves' speeds in km/s are 7.42, 3.50 and 3.50 along a. Over all directions they range from 3.50 to 7.42.", "Debye temperature: 562 K, from a mean speed of 4.38 km/s, which is over the single crystal's directions and weights the slowest waves most.", "Cahill's model gives 1.25 W/(m K) at 300 K for the conductivity that its lattice would have as a glass, which is roughly the least that it could have.", "In vdW-DF2 it is a metal, whose electrons carry and scatter heat, so Slack's estimate is left out."]}, "run_times": {"this_calculation": ["The learned potential PET-OMat, finite-difference Hessian to precondition DFT's relaxation, 3 runs (2 atoms): 1 s each on 4 vCPUs (AMD EPYC), summing to 3 s.", "VASP, vdW-DF2 relaxation in a fixed cell for the elastic constants, 3 runs (2 atoms, 28×28×28 k-mesh, spin-polarised, 1 step): 2.1 to 9.8 min each on 16 vCPUs, summing to 21 min.", "Together these used 5.5 vCPU-hours."]}}